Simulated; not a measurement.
{"formula": "RaSrBiCmO6", "space_group": "P-1", "property": "relaxed structure and formation energy", "method": {"name": "r²SCAN", "program": "dft", "known_error": "On compounds of Pa to Cm in our tests, with or without rVV10, it missed over 50 measured formation enthalpies by 0.07 to 0.08 eV per atom and 147 volumes by 2.2% on average."}, "notes": ["DFT took every step of the relaxation. No distortion of lower symmetry was looked for, except any that an order of spins or orbitals brings, so the crystal may be unstable against one.", "The values with spin–orbit coupling rest on a further run, with no atom moved and the spins started along c. All the others leave it out. With Pa to Cm we haven't tested the coupling's effect on the formation energy against measurement, and it can differ much between functionals and between programs.", "The hull is built from a list of measured and predicted phases of these elements, in the same method. Most of those were relaxed by a learned potential and then loosely by DFT, which in a few left the potential's cell as it was.", "In our tests the cohesive energies of Th to Cm missed by up to 1 eV per atom.", "Without spin–orbit coupling, which lowers free atoms of Tl, Pb, Bi and Po, the cohesive energy is too high.", "The density takes Cm's mass number as 247.", "A label such as Bi1 counts that element's sites, in the structure's order.", "Nearly all the compounds of Cm and Ra from which the hull is built are copies of like elements' compounds, so a missing competing phase is likelier than usual.", "Radium and curium have no stable isotopes, so this crystal is radioactive.", "Its gap is called direct or indirect in the zone of the magnetic cell, which is twice as large as the crystal's primitive cell and folds its bands.", "Its band edges weren't searched for again with spin–orbit coupling, so its gap with that may be too wide. Its two gaps alone don't show whether spin–orbit coupling has inverted the bands.", "With spin–orbit coupling a gap in r²SCAN is usually too narrow, unless the bands are inverted, so it needn't be nearer the real one than the gap without.", "r²SCAN can choose the wrong magnetic order, or give one to a crystal that really has none."], "values": {"formation_energy_eV_per_atom": -2.515, "energy_above_hull_meV_per_atom": 26, "cohesive_energy_eV_per_atom": 5.15, "band_gap_eV": 1.09, "gap_is_direct": false, "least_direct_gap_eV": 1.33, "density_g_per_cm3": 8.81, "volume_Å3_per_atom": 16.32, "magnetic_order": "antiferromagnetic", "kind_of_order_is_decided_in_this_method": true, "net_moment_μB_per_formula_unit": 0.0, "formation_energy_with_spin_orbit_eV_per_atom": -2.466, "band_gap_with_spin_orbit_eV": 0.77, "dimensions_of_bonding": 3, "is_polar": false, "nearest_neighbours_Å": {"Bi–O": 2.11, "Cm–O": 2.27, "Sr–O": 2.58, "Ra–O": 2.81}, "neighbours": {"Ra": "10 O at 2.81 to 3.34 Å [2 more O at 3.66 to 3.69 Å]", "Sr": "8 O (4 at 2.58 to 2.62 and 4 at 3.08 to 3.15 Å) [2 more O at 3.41 to 3.42 Å]", "Bi1 and Bi2": "6 O at 2.11 to 2.14 Å [BiO₆ octahedron]", "Cm1 and Cm2": "6 O at 2.27 to 2.33 Å [CmO₆ octahedron, angles 87 to 93°]", "O1": "1 Bi at 2.13 Å, 1 Cm at 2.32 Å, 1 Sr at 2.58 Å and 2 Ra at 3.07 and 3.15 Å", "O2 and O3": "1 Bi at 2.11 Å, 1 Cm at 2.27 to 2.28 Å, 2 Ra at 2.81 to 2.98 Å and 1 Sr at 3.10 to 3.11 Å", "O4 and O5": "1 Bi at 2.14 Å, 1 Cm at 2.33 Å, 2 Sr (1 at 2.61 to 2.62 and 1 at 3.08 to 3.15 Å) and 1 Ra at 2.97 to 3.01 Å", "O6": "1 Bi at 2.12 Å, 1 Cm at 2.31 Å, 1 Sr at 2.61 Å and 2 Ra at 2.85 and 3.34 Å"}, "shortest_distances_of_other_pairs_Å": {"Sr–Bi": 3.63, "Sr–Cm": 3.65, "Ra–Cm": 3.68, "Ra–Bi": 3.69}, "lowest_mixture_of_other_formulas": [{"formula": "Sr2BiCmO6", "space_group": "P2_1/c", "share_of_atoms": 0.5, "formation_energy_eV_per_atom": -2.565, "structure_is_by_analogy": true}, {"formula": "Ra2BiCmO6", "space_group": "C2/m", "share_of_atoms": 0.5, "formation_energy_eV_per_atom": -2.517, "structure_is_by_analogy": true}], "energy_above_that_mixture_meV_per_atom": 26}, "structure": {"cell": {"a": 6.128, "b": 6.137, "c": 8.681, "alpha": 90.21, "beta": 90.11, "gamma": 89.79}, "sites": [["Ra", "2i", 0.0061, 0.5148, 0.2498], ["Sr", "2i", 0.5023, 0.0233, 0.2511], ["Bi", "1a", 0, 0, 0], ["Bi", "1h", 0.5, 0.5, 0.5], ["Cm", "1b", 0, 0, 0.5], ["Cm", "1e", 0.5, 0.5, 0], ["O", "2i", 0.0766, -0.0212, 0.7609], ["O", "2i", 0.2104, 0.2703, 0.0169], ["O", "2i", 0.2279, 0.291, 0.4865], ["O", "2i", 0.2758, 0.7984, 0.0497], ["O", "2i", 0.3025, 0.7797, 0.4526], ["O", "2i", 0.4529, 0.5547, 0.7394]], "relaxed_in": "r²SCAN", "before_relaxation": {"source": "a guess, made by putting other elements into another crystal's structure, with its cell estimated from like compounds, by learned potentials and a fit to DFT's volumes", "space_group": "P-1", "cell": {"a": 6.124, "b": 6.198, "c": 8.71, "alpha": 90.31, "beta": 90.34, "gamma": 90.04}, "sites": [["Ra", "2i", 0.0066, 0.5318, 0.2499], ["Sr", "2i", 0.4908, 0.0392, 0.2515], ["Bi", "1a", 0, 0, 0], ["Bi", "1h", 0.5, 0.5, 0.5], ["Cm", "1b", 0, 0, 0.5], ["Cm", "1e", 0.5, 0.5, 0], ["O", "2i", 0.0948, 0.015, 0.7622], ["O", "2i", 0.2001, 0.2766, 0.0428], ["O", "2i", 0.2227, 0.2975, 0.4626], ["O", "2i", 0.2798, 0.8025, 0.0503], ["O", "2i", 0.3075, 0.7829, 0.451], ["O", "2i", 0.427, 0.5431, 0.7386]]}}, "notes_on_the_results": {"notes": ["Through its 10 O, Ra shares faces with 1 Sr, 2 Bi and 2 Cm, edges with 2 Ra, 2 Sr, 2 Bi and 2 Cm, and corners with 4 Ra and 5 Sr. Through its 8 O, Sr shares faces with 1 Ra, 1 Bi and 1 Cm, edges with 2 Ra, 2 Sr, 2 Bi and 2 Cm, and corners with 5 Ra, 1 Bi and 1 Cm. Through its 6 O, Bi1 shares faces with 2 Ra, edges with 2 Ra and 4 Sr, and corners with 6 Cm. Through its 6 O, Bi2 shares faces with 2 Ra and 2 Sr, edges with 2 Ra, and corners with 2 Sr and 6 Cm. Through its 6 O, Cm1 shares faces with 2 Ra, edges with 2 Ra and 4 Sr, and corners with 6 Bi. Through its 6 O, Cm2 shares faces with 2 Ra and 2 Sr, edges with 2 Ra, and corners with 2 Sr and 6 Bi.", "The formation energy is relative to bcc Ra, fcc Sr (ferromagnetic in r²SCAN, unlike the real metal; the moments lower that metal by about 8 meV per Sr atom), rhombohedral Bi, antiferromagnetic distorted double hcp Cm and O₂ molecules.", "Another structure of this formula, one built by analogy with a form of BaSrNdBiO₆, in space group P222, lies 1 meV per atom below the crystal, which counts as a tie, and has nearly the same volume.", "At its size, the gap in r²SCAN is typically 20 to 40% too narrow, by our tests, and can be under half the real one."]}, "run_times": {"relaxation_and_ground_state": ["r²SCAN single point, 19 runs (spin-polarised): from 23 s (20 atoms, 36 k-points, light settings) to 2.6 min (80 atoms, 8 k-points, light settings) on 16 vCPUs, summing to 18 min.", "r²SCAN relaxation, 5 runs (spin-polarised): from 98 s (20 atoms, 36 k-points, 5 steps) to 8.1 min (40 atoms, 16 k-points, 12 steps) on 16 vCPUs (Intel Xeon), summing to 22 min.", "r²SCAN single point with band energies, 3 runs (40 atoms, spin-polarised): from 63 s (12 k-points, bands at 14 k-points) to 6.8 min (54 k-points, bands at 100 k-points) on 16 vCPUs (Intel Xeon), summing to 11 min.", "r²SCAN+SOC single point with band energies (40 atoms, 12 k-points, bands at 14 k-points): 18 min on 16 vCPUs (Intel Xeon).", "Together these used 18 vCPU-hours."]}}